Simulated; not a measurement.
{"formula": "La2Ir4Ga3Al", "space_group": "P-4m2", "property": "Bader charges", "method": {"name": "r²SCAN, with Bader's analysis of the density", "program": "our DFT code", "known_error": "In our tests on over 100 crystals, our DFT code's and VASP's mean charges of an element differed by 0.01 e in the median, and by about 0.3 e at most, in perchlorates, where our DFT code's match a calculation with all the electrons."}, "notes": ["Sites are numbered by element in the order of the structure's list, and are given only where an element's atoms differ by 0.05 e or more.", "A Bader charge is not an oxidation state: in a salt it's usually smaller, and in an alloy it also counts how the atoms share the space.", "Our own script averages the atoms' charges, and gives any maximum of the density on a bond between two like atoms of a non-metal or metalloid to those atoms.", "Electrons between the atoms, as in an electride, count as an atom's unless the density has a maximum there.", "The values leave out spin–orbit coupling."], "structure": {"cell": {"a": 4.286, "c": 10.291}, "sites": [["La", "2g", 0, 0.5, 0.2384], ["Ir", "1a", 0, 0, 0], ["Ir", "1b", 0.5, 0.5, 0], ["Ir", "2g", 0, 0.5, 0.6305], ["Ga", "1c", 0.5, 0.5, 0.5], ["Ga", "2g", 0, 0.5, 0.8764], ["Al", "1d", 0, 0, 0.5]], "relaxed_in": "r²SCAN", "starting_structure": "a calculated one from the Alexandria database"}, "values": {"mean_charges_e": {"La": 1.66, "Ir": -1.6, "Ga": 0.41, "Al": 1.83}, "charges_of_unlike_sites_e": {"Ir1": -1.04, "Ir2": -1.04, "Ir3": -2.15}, "mean_basin_volumes_Å3": {"La": 20.5, "Ir": 25.1, "Ga": 13.4, "Al": 7.3}}, "ground_state": {"method": "r²SCAN", "program": "our DFT code", "energy_above_hull_meV_per_atom": 17, "magnetic_order": "none"}, "run_times": {"this_property": ["Our DFT code, r²SCAN single point with Bader charges (10 atoms, 486 k-points): 43 s on 4 vCPUs (AMD EPYC)."]}}